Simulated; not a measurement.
{"formula": "BaAgScF6", "space_group": "P-31c", "property": "lattice thermal conductivity", "of": {"temperature_K": 300}, "method": {"name": "harmonic phonons by finite displacements in r²SCAN", "program": "Our DFT code for the forces and phonopy 4.13 for the interpolation, with our own scripts for the force constants and sums", "known_error": "In our tests of r²SCAN, 11 of 136 crystals with a measured structure had an imaginary mode, and in 7 crystals whose lowest mode was at 20i to 73i cm⁻¹, VASP's lay within 9 cm⁻¹ of it."}, "notes": ["The remaining notes are on the crystal's structure and ground state.", "r²SCAN puts Cu's and Ag's filled d levels too high, so such a compound's gap is typically 1 to 2 eV too narrow, and can close."], "caution": "Some of these results are doubtful; see the notes after them.", "values": {"conductivity_W_per_m_K": null}, "structure": {"cell": {"a": 5.916, "c": 10.698}, "sites": [["Ag", "2c", "1/3", "2/3", 0.25], ["Ba", "2b", 0, 0, 0], ["Sc", "2d", "2/3", "1/3", 0.25], ["F", "12i", 0.0542, 0.3837, 0.6423]], "relaxed_in": "r²SCAN", "starting_structure": "a calculated one from the Alexandria database"}, "ground_state": {"method": "r²SCAN", "program": "our DFT code", "energy_above_hull_meV_per_atom": 68, "magnetic_order": "none"}, "notes_on_the_results": {"notes": ["No conductivity was calculated, since the Boltzmann equation needs every phonon to be real.", "There are imaginary modes at 2 of the 4 wavevectors that were calculated. The lowest calculated mode is 29i cm⁻¹ at Γ. It has 65% of its kinetic energy on F and 21% on Ag. F moves furthest. So the crystal would distort at 0 K, unless zero-point motion prevents it. Heat can make such a structure stable, which harmonic phonons can't show."]}, "run_times": {"this_property": ["Our DFT code, r²SCAN single point (18 atoms, 4×4×4 k-mesh): 16 s on 4 vCPUs (AMD EPYC).", "Our DFT code, r²SCAN single point, 47 runs: from 8 s (18 atoms, 4×4×4 k-mesh) to 29 s (36 atoms, 32 k-points) on 16 vCPUs, summing to 16 min.", "Our DFT code, r²SCAN DFPT permittivity and Born charges with their ground state (18 atoms, 48 k-points, further k-points of its own for the field's response): 26 s on 16 vCPUs (AMD EPYC).", "phonopy, phonon spectrum and thermal properties from given force constants (18 atoms): 4 s on 4 vCPUs (AMD EPYC).", "phonopy, phonon density of states from given force constants (18 atoms): 3 s on 4 vCPUs (AMD EPYC).", "Together these used 4.3 vCPU-hours."]}}